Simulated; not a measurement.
{"material": "amorphous SiO₂/largely crystalline HfO₂ with an oxide layer of 50% Sn and 50% Zr", "family": "dipole layers between amorphous silica and largely crystalline hafnia", "design": {"dopant": "Zr", "codopant": "Sn", "share": 50}, "added_cations_1e14_per_cm2": {"Sn": 3.63, "Zr": 3.63}, "method": "Learned potentials made this structure. NEP89 quenched the two films, and PET-MAD relaxed them, and then, with every mass set to 25 u, melted the middle of the stack at 5000 K, held it at 3200 K for 4.5 ps, cooled it to 1400 K in 9 ps and then to 100 K, and relaxed it. r²SCAN at 500 eV (PAW, Γ point, dipole correction) then relaxed it for up to 12 steps, towards 0.12 eV/Å. Atoms tagged 0 stayed where the potentials put them, and those tagged 2 moved as one body. The undoped stacks' and crystalline oxides' values were calculated beforehand in the DFT code, with the same PAW files. A threshold shift is the vacuum step of a blank, which is the same stack with a layer of HfO₂, less this stack's.", "check_against_measurements": "This method missed its check: for six elements, differences between mean shifts were 0.32 V off, where 0.25 was allowed and predicting no change gives 0.44. That supports a large change's direction, and not its size. The other quantities are unchecked. No measured shift was compared for Sn. No measured shift was compared for Zr.", "limits": "There is no silicon channel, gate metal or fixed charge, and the layer was put at the interface by hand. The potentials have no explicit long-range electrostatics. PET-MAD's energies favour large dipoles more than r²SCAN's do, so it probably exaggerates differences between layers. The slab's free faces can set its gap. The melt's height is fixed by an assumed volume for each oxide, which the added thickness mostly repeats.", "note": "This is one small glass. Its step scatters from glass to glass by 0.6 to 1.2 V, depending on the layer, so only the mean of many is a prediction. A state's shares are as the DFT code divides it among the atoms, and another division would give other shares.", "zero_of_the_shifts": "The blank only adds HfO₂ to HfO₂, which should shift nothing, yet its vacuum step lies 0.26 ± 0.05 V from that of the stack with no layer, for an unknown cause. So the zero of these shifts is unsure by about that much, and those from the blank were mostly more negative than the measured ones. This layer's mean shift is negative from the blank and positive from the stack with no layer, so the calculation doesn't show which way it moves a threshold.", "threshold_shift_of_all_cells_V": {"mean": -0.092, "standard_error": 0.066, "cells": 121, "mean_from_the_stack_with_no_layer": 0.193}, "r2SCAN": {"vacuum_step_hafnia_less_silica_eV": -1.389, "slab_gap_eV": 3.285, "highest_filled_state_shares": {"O": 0.96, "Si": 0.01, "Hf": 0.02, "Sn": 0.01, "Zr": 0.01}, "lowest_empty_state_shares": {"O": 0.58, "Si": 0.01, "Hf": 0.06, "Sn": 0.32, "Zr": 0.03}, "threshold_shift_V": -0.219, "largest_force_left_eV_per_angstrom": 0.098, "dopants": {"Sn": {"effective_coordination_number": 4.95, "oxygen_bond_angstrom": 2.047, "share_of_its_oxygens_on_Si": 0.18, "share_of_its_oxygens_on_Hf": 0.59}, "Zr": {"effective_coordination_number": 5.36, "oxygen_bond_angstrom": 2.083, "share_of_its_oxygens_on_Si": 0.14, "share_of_its_oxygens_on_Hf": 0.81}}, "Si_O_Si_bridges": 45, "oxygens_on_one_Si": 6, "O_O_bonds": 0}, "structure_from_the_learned_potentials": {"cell_angstrom": [10.5, 10.5, 29.0], "elements": "O O O Si O Si O Si O O O Si Si O Si O Si O O Si O O O Si Si O O O Si Si O Si O Si O Si O Si O Si O O Si O Si O O O O Si O O O O O O O O O O Si O Si O Si O O O O O Si O Hf Hf O Hf O O O O O O Hf O Hf Hf O Hf O Hf O O O O O Hf Hf Hf O O Hf O Hf O O O O Hf Hf O O O Hf O O O Hf O O Hf O O O Hf O O O O O O Hf O Hf O O O Hf O O Hf O O Hf O O O Sn O O O O Sn O O O O O Sn Sn Zr Zr O O Zr O O Zr O", "tags": "111010011010001111101001000000111001010101100100101101010011110010001110222112122122121111221112111212121121212122121122212221212111212212121221111111111111111111111111", "positions_angstrom": [[2.572, 5.757, 9.868], [3.531, 0.847, 12.087], [4.452, 0.586, 9.754], [3.048, 6.274, 8.408], [6.11, 8.711, 9.802], [3.704, 4.766, 5.943], [3.866, 1.414, 7.453], [3.075, 0.971, 10.529], [10.495, 8.559, 12.425], [5.513, 8.206, 5.328], [6.775, 5.061, 12.151], [8.765, 9.824, 6.261], [5.03, 0.634, 8.27], [2.208, 0.648, 5.504], [1.282, 7.909, 13.162], [4.516, 3.408, 16.577], [5.657, 7.401, 8.942], [8.112, 8.666, 11.394], [8.411, 1.488, 9.8], [8.962, 6.721, 6.452], [4.194, 5.526, 11.916], [8.94, 5.704, 7.732], [10.147, 10.12, 5.416], [2.64, 5.794, 11.5], [7.987, 1.631, 8.247], [7.657, 6.452, 5.481], [0.04, 3.918, 8.889], [5.44, 9.821, 7.379], [5.764, 9.775, 5.772], [8.961, 4.293, 8.528], [2.237, 7.304, 11.992], [6.518, 8.865, 11.385], [0.411, 1.376, 8.784], [3.611, 1.467, 5.853], [2.461, 5.691, 5.34], [5.657, 6.058, 11.59], [8.666, 0.412, 7.451], [9.018, 1.763, 11.269], [1.766, 6.825, 7.587], [0.78, 10.315, 9.036], [6.324, 6.992, 7.526], [8.222, 4.45, 9.974], [4.82, 0.428, 13.025], [6.371, 1.542, 8.32], [6.106, 6.777, 5.92], [9.293, 0.366, 12.013], [8.414, 3.063, 7.598], [5.112, 5.533, 5.517], [2.038, 10.302, 10.07], [1.471, 6.856, 5.978], [5.954, 10.22, 12.051], [10.148, 9.481, 9.874], [4.819, 0.511, 5.176], [1.727, 4.701, 12.231], [8.879, 8.308, 6.857], [5.88, 6.181, 9.987], [3.632, 4.993, 7.563], [3.628, 3.132, 5.53], [0.917, 6.61, 14.151], [10.455, 2.522, 11.119], [9.56, 9.379, 11.407], [5.87, 7.586, 12.25], [1.202, 9.896, 5.923], [1.726, 8.403, 5.443], [8.149, 4.375, 11.623], [1.096, 9.805, 7.527], [4.09, 7.516, 8.606], [7.354, 10.024, 5.444], [8.045, 2.786, 12.047], [2.352, 2.414, 10.117], [0.758, 2.67, 9.709], [10.402, 6.494, 5.71], [4.079, 9.431, 23.39], [9.336, 9.426, 23.402], [5.226, 0.678, 23.824], [2.89, 9.648, 19.604], [1.702, 4.224, 20.199], [0.3, 2.426, 22.005], [5.336, 1.761, 13.791], [5.552, 5.93, 22.005], [5.222, 4.18, 23.819], [2.226, 10.236, 17.818], [4.075, 5.927, 23.389], [8.082, 2.426, 21.819], [0.344, 4.565, 13.69], [1.417, 0.678, 22.287], [6.8, 4.222, 20.122], [0.394, 7.487, 18.123], [1.743, 2.41, 17.915], [8.5, 5.772, 19.768], [0.303, 9.427, 22.007], [8.077, 5.929, 21.818], [1.564, 0.72, 20.144], [9.376, 4.059, 20.051], [4.07, 3.887, 19.298], [1.412, 7.676, 22.283], [5.792, 4.218, 18.278], [2.696, 2.489, 19.73], [6.993, 7.744, 19.983], [2.786, 0.682, 23.762], [0.282, 0.789, 18.171], [10.479, 7.672, 23.817], [2.896, 5.736, 19.522], [5.222, 7.678, 23.82], [7.777, 1.23, 15.586], [6.989, 0.536, 20.21], [8.04, 0.678, 23.78], [5.884, 7.663, 18.124], [4.077, 2.427, 23.392], [10.091, 0.259, 16.372], [2.825, 5.924, 21.8], [9.42, 0.788, 19.742], [1.413, 4.176, 22.284], [2.831, 9.438, 21.802], [7.357, 9.498, 17.934], [5.557, 9.43, 22.01], [8.286, 2.468, 19.665], [4.684, 6.168, 18.608], [2.782, 4.179, 23.758], [9.334, 2.423, 23.402], [0.297, 5.925, 22.002], [9.587, 7.498, 19.94], [8.037, 7.678, 23.775], [6.667, 4.178, 22.301], [10.479, 4.174, 23.819], [9.433, 2.447, 17.809], [2.829, 2.425, 21.801], [2.629, 1.19, 15.342], [2.783, 7.68, 23.752], [4.101, 6.715, 14.657], [8.549, 9.319, 19.762], [2.011, 5.886, 17.768], [9.331, 5.924, 23.401], [4.747, 9.081, 19.1], [8.036, 4.177, 23.775], [8.086, 9.435, 21.819], [2.607, 2.893, 16.185], [10.483, 0.675, 23.822], [4.079, 0.977, 19.646], [6.671, 0.679, 22.304], [1.956, 4.514, 15.25], [5.556, 2.428, 22.011], [6.666, 7.679, 22.302], [1.987, 7.7, 19.801], [6.596, 2.348, 18.383], [5.137, 0.681, 16.707], [8.416, 9.751, 16.065], [9.392, 5.009, 12.397], [10.293, 9.355, 18.607], [9.706, 5.848, 17.98], [7.186, 5.777, 18.15], [5.943, 2.143, 15.634], [9.381, 4.875, 15.273], [1.988, 8.923, 14.181], [4.453, 8.52, 16.567], [1.622, 8.077, 16.586], [7.14, 3.753, 16.18], [9.052, 2.813, 15.873], [5.508, 8.137, 14.82], [8.397, 6.111, 16.43], [2.447, 6.469, 15.668], [6.564, 7.053, 16.206], [9.293, 7.916, 16.532], [2.867, 9.755, 15.83], [4.447, 9.777, 14.145], [7.243, 9.117, 14.614], [5.712, 0.443, 18.608], [0.021, 2.732, 14.553]]}, "structure_after_r2SCAN": {"cell_angstrom": [10.5, 10.5, 29.0], "elements": "O O O Si O Si O Si O O O Si Si O Si O Si O O Si O O O Si Si O O O Si Si O Si O Si O Si O Si O Si O O Si O Si O O O O Si O O O O O O O O O O Si O Si O Si O O O O O Si O Hf Hf O Hf O O O O O O Hf O Hf Hf O Hf O Hf O O O O O Hf Hf Hf O O Hf O Hf O O O O Hf Hf O O O Hf O O O Hf O O Hf O O O Hf O O O O O O Hf O Hf O O O Hf O O Hf O O Hf O O O Sn O O O O Sn O O O O O Sn Sn Zr Zr O O Zr O O Zr O", "tags": "111010011010001111101001000000111001010101100100101101010011110010001110222112122122121111221112111212121121212122121122212221212111212212121221111111111111111111111111", "positions_angstrom": [[2.568, 5.652, 9.799], [3.467, 0.914, 11.998], [4.416, 0.547, 9.726], [3.048, 6.274, 8.408], [6.123, 8.745, 9.731], [3.704, 4.766, 5.943], [3.866, 1.414, 7.453], [3.038, 0.996, 10.451], [10.533, 8.64, 12.292], [5.513, 8.206, 5.328], [6.863, 5.171, 12.154], [8.765, 9.824, 6.261], [5.03, 0.634, 8.27], [2.208, 0.648, 5.504], [1.266, 7.859, 12.951], [4.247, 3.322, 16.28], [5.662, 7.419, 8.917], [8.099, 8.684, 11.352], [8.392, 1.53, 9.813], [8.962, 6.721, 6.452], [4.244, 5.474, 11.79], [8.94, 5.704, 7.732], [10.147, 10.12, 5.416], [2.681, 5.706, 11.406], [7.987, 1.631, 8.247], [7.657, 6.452, 5.481], [0.04, 3.918, 8.889], [5.44, 9.821, 7.379], [5.764, 9.775, 5.772], [8.961, 4.293, 8.528], [2.207, 7.217, 11.803], [6.514, 8.924, 11.302], [0.385, 1.405, 8.731], [3.611, 1.467, 5.853], [2.461, 5.691, 5.34], [5.69, 6.071, 11.536], [8.666, 0.412, 7.451], [9.031, 1.804, 11.262], [1.766, 6.825, 7.587], [0.742, 10.348, 9.0], [6.324, 6.992, 7.526], [8.17, 4.432, 9.936], [4.796, 0.502, 12.854], [6.371, 1.542, 8.32], [6.106, 6.777, 5.92], [9.248, 0.395, 12.006], [8.414, 3.063, 7.598], [5.112, 5.533, 5.517], [1.98, 10.33, 10.049], [1.471, 6.856, 5.978], [5.94, 10.3, 11.886], [10.071, 9.546, 9.804], [4.819, 0.511, 5.176], [1.785, 4.597, 12.119], [8.879, 8.308, 6.857], [5.947, 6.209, 9.952], [3.632, 4.993, 7.563], [3.628, 3.132, 5.53], [0.793, 6.618, 13.937], [10.501, 2.488, 11.099], [9.523, 9.434, 11.338], [5.825, 7.64, 12.163], [1.202, 9.896, 5.923], [1.726, 8.403, 5.443], [8.207, 4.453, 11.575], [1.096, 9.805, 7.527], [4.09, 7.516, 8.606], [7.354, 10.024, 5.444], [8.147, 2.879, 12.092], [2.364, 2.44, 10.008], [0.766, 2.677, 9.668], [10.402, 6.494, 5.71], [3.83, 9.395, 22.969], [9.087, 9.39, 22.982], [4.977, 0.642, 23.403], [2.642, 9.585, 19.225], [1.465, 4.178, 19.783], [0.051, 2.39, 21.585], [5.316, 1.849, 13.564], [5.303, 5.894, 21.584], [4.973, 4.145, 23.399], [2.055, 10.296, 17.461], [3.826, 5.891, 22.969], [7.833, 2.39, 21.398], [0.39, 4.62, 13.537], [1.168, 0.642, 21.867], [6.568, 4.156, 19.696], [0.14, 7.42, 17.674], [1.507, 2.379, 17.523], [8.27, 5.7, 19.358], [0.054, 9.392, 21.586], [7.828, 5.894, 21.398], [1.319, 0.686, 19.736], [9.129, 3.995, 19.654], [3.849, 3.872, 18.96], [1.163, 7.641, 21.863], [5.531, 4.197, 17.874], [2.487, 2.457, 19.313], [6.741, 7.716, 19.599], [2.537, 0.647, 23.342], [0.07, 0.749, 17.818], [10.23, 7.636, 23.397], [2.653, 5.698, 19.137], [4.973, 7.642, 23.4], [7.599, 1.256, 15.27], [6.762, 0.516, 19.804], [7.791, 0.642, 23.36], [5.671, 7.598, 17.74], [3.828, 2.391, 22.971], [9.91, 0.236, 15.974], [2.576, 5.888, 21.38], [9.185, 0.725, 19.368], [1.164, 4.14, 21.864], [2.582, 9.403, 21.382], [7.16, 9.449, 17.544], [5.308, 9.395, 21.59], [8.027, 2.406, 19.259], [4.415, 6.112, 18.116], [2.534, 4.143, 23.338], [9.085, 2.388, 22.981], [0.048, 5.889, 21.581], [9.347, 7.434, 19.487], [7.788, 7.643, 23.355], [6.418, 4.143, 21.88], [10.23, 4.139, 23.399], [9.205, 2.381, 17.476], [2.581, 2.39, 21.381], [2.548, 1.183, 14.913], [2.534, 7.644, 23.332], [4.093, 6.619, 14.256], [8.344, 9.268, 19.36], [1.734, 5.897, 17.426], [9.082, 5.888, 22.98], [4.489, 9.011, 18.685], [7.787, 4.141, 23.354], [7.837, 9.4, 21.399], [2.235, 2.87, 15.74], [10.234, 0.639, 23.402], [3.854, 0.916, 19.31], [6.423, 0.643, 21.884], [2.03, 4.691, 14.941], [5.307, 2.392, 21.591], [6.418, 7.643, 21.881], [1.754, 7.667, 19.458], [6.325, 2.269, 17.939], [4.874, 0.553, 16.35], [8.266, 9.686, 15.722], [9.524, 5.13, 12.147], [10.092, 9.312, 18.204], [9.449, 5.723, 17.54], [6.929, 5.769, 17.775], [5.744, 2.145, 15.458], [9.11, 4.708, 14.811], [2.12, 8.722, 13.99], [4.22, 8.351, 16.178], [1.471, 8.15, 16.331], [6.944, 3.81, 15.94], [8.897, 2.777, 15.564], [5.389, 8.105, 14.42], [8.145, 5.974, 16.034], [2.486, 6.638, 15.405], [6.419, 7.067, 15.833], [9.109, 7.813, 16.13], [2.822, 9.837, 15.577], [4.42, 9.826, 13.919], [7.128, 9.106, 14.254], [5.455, 0.37, 18.268], [0.262, 2.826, 14.712]]}, "run_times": ["melt and quench of 2 cells with the learned potential PET-MAD, 64 runs (168 atoms): 2,034 to 7,077 s each on 4 vCPUs (AMD EPYC, Intel Xeon).", "r²SCAN relaxation, 127 runs (168 atoms): 129 to 1,223 s each on 16 vCPUs (AMD EPYC, Intel Xeon).", "HSE06 single point, 4 runs (168 atoms): 592 to 696 s each on 16 vCPUs (AMD EPYC, Intel Xeon)."]}